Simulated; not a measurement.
{"formula": "Rb2TbErTe4", "space_group": "P2/m", "property": "effective masses", "method": {"name": "r²SCAN+rVV10 without spin–orbit coupling or phonons, as the bare bands' conductivity masses, averaged over each edge's carriers at 300 K", "program": "Our DFT code and BoltzTraP2 26.3.1", "known_error": "We have no test with 4f electrons in the core, and in our tests against HSE06 with spin–orbit coupling, r²SCAN's mean masses were 8% off for the electrons of 12 semiconductors and 13% off for the holes of nine, which were mostly too light."}, "notes": ["A carrier's mass is the harmonic mean over directions.", "The distance to the next band is the least at one k-point, among the states within 0.1 eV of the edge.", "Spin–orbit coupling on its heavy atoms can change the masses markedly.", "Real 4f levels, which are left out, can lie within the gap, and then take the place of a band edge.", "Spin–orbit coupling splits a degenerate valence top, and can make the holes' density-of-states mass lighter.", "Coordinates of k are in the reciprocal axes of the conventional cell.", "The remaining notes are on the crystal's structure and ground state.", "Tb and Er are calculated as trivalent, with their 4f electrons held in the core, so those moments and levels are left out. Their PAW files are pslibrary's, regenerated with an added f projector that was set by agreement with VASP.", "The ground state leaves out spin–orbit coupling, which may narrow its gap.", "The gap in r²SCAN+rVV10 is typically 20 to 30% too narrow, by our tests."], "structure": {"cell": {"a": 7.74, "b": 4.468, "c": 8.819, "beta": 107.01}, "sites": [["Rb", "1a", 0, 0, 0], ["Rb", "1e", 0.5, 0.5, 0], ["Tb", "1f", 0, 0.5, 0.5], ["Er", "1g", 0.5, 0, 0.5], ["Te", "2m", 0.2367, 0, 0.7018], ["Te", "2n", 0.2692, 0.5, 0.2995]], "relaxed_in": "r²SCAN+rVV10", "starting_structure": "a calculated one from the Alexandria database"}, "values": {"electron_mass_mₑ": 0.5, "electron_masses_by_direction_mₑ": {"along b": 0.42, "at 3° from a": 0.44, "at 3° from the normal to the ab plane": 0.73}, "electron_density_of_states_mass_mₑ": 1.1, "effective_density_of_conduction_states_at_300_K_per_cm3": 3e+19, "conduction_bottom_at": "zone-boundary point k = (0.5, 0.5, −0.5)", "distance_to_the_next_conduction_band_eV": 0.01, "hole_mass_mₑ": 0.51, "hole_masses_by_direction_mₑ": {"along a": 0.37, "along b": 0.37, "normal to the ab plane": 2.5}, "hole_density_of_states_mass_mₑ": 1.0, "effective_density_of_valence_states_at_300_K_per_cm3": 2.7e+19, "valence_top_at": "Γ", "distance_to_the_next_valence_band_eV": 0.0}, "ground_state": {"method": "r²SCAN+rVV10", "program": "our DFT code", "energy_above_hull_meV_per_atom": 0, "magnetic_order_without_4f_moments": "none"}, "notes_on_the_results": {"notes": ["The conduction band comes within 0.02 eV of its bottom at Γ too.", "Two bands meet at the valence top, to within 5 meV."]}, "run_times": {"this_property": ["Our DFT code, r²SCAN+rVV10 single point with band energies, 6 runs (8 atoms, 32 k-points): from 6 s (bands at 259 k-points) to 22 s (bands at 320 k-points) on 16 vCPUs, summing to 81 s.", "BoltzTraP2, band interpolation and Boltzmann transport (8 atoms, 5 bands, 662 irreducible k-points): 46 s on 4 vCPUs (AMD EPYC).", "Together these used 25 vCPU-minutes."]}}